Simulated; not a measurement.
{"formula": "Ca3CuAl3", "space_group": "C2/m", "property": "Bader charges", "method": {"name": "r²SCAN, with Bader's analysis of the density", "program": "our DFT code", "known_error": "In our tests on over 100 crystals, our DFT code's and VASP's mean charges of an element differed by 0.01 e in the median, and by about 0.3 e at most, in perchlorates, where our DFT code's match a calculation with all the electrons."}, "notes": ["Sites are numbered by element in the order of the structure's list, and are given only where an element's atoms differ by 0.05 e or more.", "A Bader charge is not an oxidation state: in a salt it's usually smaller, and in an alloy it also counts how the atoms share the space.", "Our own script averages the atoms' charges, and gives any maximum of the density on a bond between two like atoms of a non-metal or metalloid to those atoms.", "Electrons between the atoms, as in an electride, count as an atom's unless the density has a maximum there."], "values": {"mean_charges_e": {"Ca": 1.32, "Cu": -1.99, "Al": -0.66}, "charges_of_unlike_sites_e": {"Al1": 0.28, "Al2": -1.31, "Al3": -0.94}, "mean_basin_volumes_Å3": {"Ca": 16.1, "Cu": 29.3, "Al": 31.7}}, "structure": {"cell": {"a": 11.524, "b": 4.061, "c": 15.473, "beta": 107.53}, "sites": [["Ca", "4i", 0.0077, 0, 0.3874], ["Ca", "4i", 0.1195, 0, 0.9213], ["Ca", "4i", 0.2447, 0, 0.2373], ["Cu", "4i", 0.2894, 0, 0.6216], ["Al", "4i", 0.3065, 0, 0.4627], ["Al", "4i", 0.4044, 0, 0.9218], ["Al", "4i", 0.4666, 0, 0.7662]], "relaxed_in": "r²SCAN", "starting_structure": "a calculated one from the Alexandria database"}, "ground_state": {"method": "r²SCAN", "program": "our DFT code", "energy_above_hull_meV_per_atom": 52, "magnetic_order": "none"}, "run_times": {"this_property": ["Our DFT code, r²SCAN single point with Bader charges (14 atoms, 288 k-points): 22 s on 16 vCPUs (AMD EPYC)."]}}